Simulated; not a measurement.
{"formula": "Tl2SrFeBr6", "space_group": "P-1", "property": "band gap", "method": {"name": "HSE06, without phonons or spin–orbit coupling, but for the values that name the coupling", "program": "dft", "known_error": "In our tests on 44 magnetic insulators of 3d metals, HSE06 missed the measured gap, mostly an edge of absorption, by 0.7 eV on average, and was usually too wide."}, "notes": ["Whether the gap is direct is judged in the zone of the magnetic cell, which is twice as large as the crystal's primitive cell and folds its bands.", "Excitations within a partly filled d shell can absorb light far below this gap.", "That is with the moments along c, and is only an estimate, since a magnet's band edges may be other states in the two methods.", "The remaining notes are on the crystal's structure and ground state.", "r²SCAN+U+rVV10 can choose the wrong magnetic order, or give one to a crystal that really has none.", "With a U, an order of the d orbitals can distort a crystal far more than it really does."], "structure": {"cell": {"a": 7.503, "b": 7.61, "c": 7.665, "alpha": 91.31, "beta": 118.99, "gamma": 117.16}, "sites": [["Tl", "2i", 0.4948, 0.7199, 0.2602], ["Sr", "1a", 0, 0, 0], ["Fe", "1g", 0, 0.5, 0.5], ["Br", "2i", 0.0282, 0.3438, 0.8122], ["Br", "2i", 0.0639, 0.8264, 0.6952], ["Br", "2i", 0.4742, 0.6958, 0.681]], "relaxed_in": "r²SCAN+U+rVV10 (U = 2.5 eV on Fe)", "starting_structure": "a calculated one from the Alexandria database"}, "values": {"band_gap_eV": 3.77, "gap_type": "indirect, but nearly direct", "least_direct_gap_eV": 3.78, "band_gap_with_spin_orbit_eV": 3.69, "sizes_of_the_largest_moments_within_atomic_spheres_μB": {"Fe": 3.63}}, "ground_state": {"method": "r²SCAN+U+rVV10", "program": "dft", "energy_above_hull_meV_per_atom": 64, "band_gap_eV": 3.16, "band_gap_with_spin_orbit_eV": 3.08, "magnetic_order": "antiferromagnetic"}, "notes_on_the_results": {"notes": ["The gap with spin–orbit coupling is HSE06's, less the 0.08 eV that the coupling takes from the gap in r²SCAN+U+rVV10 on this structure.", "The remaining notes are on the crystal's structure and ground state.", "The crystal's relaxation began in space group R-3 with 10 atoms in the primitive cell, and didn't keep that symmetry.", "The spins lie 7.5 Å or more apart and hardly couple, so they would be paramagnetic at all but the lowest temperatures."]}, "run_times": {"this_property": ["HSE06 single point with band energies (20 atoms, 12 k-points, bands at 6 k-points, spin-polarised): 2.3 min on 32 vCPUs (Intel Xeon)."]}}